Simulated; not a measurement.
{"title": "Selective deposition: H₂ [hydrogen] on what MoF₆ [molybdenum hexafluoride] leaves on amorphous HfO₂ with 6.7 OH per nm²", "notation": "A star marks what is bound to the surface. Where an atom is called the face's, it may be the fragment's.", "series": [{"series": "Selective deposition: H₂ [hydrogen] on what MoF₆ [molybdenum hexafluoride] leaves on each surface", "what_changes": "the surface"}, {"series": "Selective deposition: H₂ [hydrogen] on what each precursor leaves on amorphous HfO₂ with 6.7 OH per nm²", "what_changes": "the precursor"}, {"series": "Selective deposition: each co-reactant on what MoF₆ [molybdenum hexafluoride] leaves on amorphous HfO₂ with 6.7 OH per nm²", "what_changes": "the co-reactant"}], "method": {"slab": "The slab was cut from a glass that the learned potential PET-MAD-S 1.6 quenched from the melt, and that r²SCAN+rVV10 relaxed to zero stress. Its lower part is held, and carries three split water molecules. That potential placed the water, and annealed the slab, and r²SCAN+rVV10 then chose among several forms. It carries the product of the fastest first reaction that was found, MoF₆ → MoF₅* + F*, with one of the face's O pulled off it and onto the Mo in the product's settled form. For this record DFT relaxed all but the 49 held atoms of the slab's 112 (Hf₂₈MoH₁₄O₆₃F₆), in a periodic cell of 11.05 by 10.82 Å at 92° (1.19 nm²) that is 32.5 Å high.", "dft": "Plane-wave PAW DFT, with a cutoff of 570 eV (around which the plane waves fade out), the Γ point alone, Gaussian smearing of 0.01 eV and a dipole correction. Each gas is one molecule in a box, at the same cutoff. Structures were converged on r²SCAN+rVV10's own forces, to 0.03 eV/Å unless a doubt says otherwise, by our optimiser, in which a learned potential only chooses the next point. Each energy is then a single point with a search for lower electronic states, magnetic ones included. The values in HSE06-D3(BJ), optB88-vdW and rev-vdW-DF2 are such single points on r²SCAN+rVV10's structures, and not those methods' own minima or saddles. ωB97M-V was run only where r²SCAN+rVV10 gives the slab a gap of over 1.2 eV in all the states concerned.", "search_for_poses": "The bound state is the lowest unreacted one that the searches for reactions met, so only places near the reacting sites were tried.", "search_for_reactions": "The sorts of reaction were chosen by rule, from the molecule's groups and the face's sites. Each was searched with the potential PET-MAD (PET-MAD-S 1.6, learned from r²SCAN without spin), with D3(BJ) added, from many docked starts at a few sites of each kind, by climbing from half-made bonds and by driving them. A second search with a learned potential proposed further paths. DFT followed the likeliest paths of the likeliest sorts, going by their tops and by how firmly their products are held. A product is its own path's, and a lower one may lie at another site. A saddle has a negative curvature in DFT, and was followed down on both sides. No barrier was searched for between the gas, the bound state and a path's own start. A lower path, or another reaction altogether, may exist.", "warnings": "The optimiser's points go through the program's interface for dynamics, which can warn of a trajectory's energy whenever the search jumps to an unrelated structure. A real change of electronic state at a given structure shows against its single point, and is then listed as a doubt.", "states": "All of these are r²SCAN+rVV10's, unless a key names another method. An atom's number is its place in the cell, and a bonded neighbour is any atom within about 1.3 times the sum of the covalent radii, which at a saddle can be a mere contact. Energies count from the surface before the step, with any arriving gas far away. An imaginary wavenumber is from DFT's curvature along a direction that the optimiser's model gave, so its size is a lower limit. A slab's gap and edges are those of the whole thin slab at its k-points, surface states and underside included, so they aren't the material's own. Where a molecule has no bound empty level, its LUMO is a state of its box. The dipole is the whole cell's, and is positive where its positive end is on top. Positions are those of the molecule and the atoms that hold it, with the vacuum along +z."}, "known_errors": ["This method's transition states missed our check against measurements: r²SCAN+rVV10 put 18 of 19, mostly of small molecules on silicon and metals, lower against the gas than experiments do, and was off by 0.38 eV on average (76% of their mean size, or 3.7 decades in a rate at 250 °C), and rev-vdW-DF2 by 0.30 eV (59%). A second check judged r²SCAN+rVV10's mean errors by pass marks that we fixed beforehand. Its measurements are mostly of small molecules, and its desorptions mostly of weakly bound ones, near 200 K. The 55 free-energy barriers to desorption from metals were 22% off, mostly too high, which passes, but is no better than guessing one value for all (rev-vdW-DF2 was 30% off, mostly too low, and misses). Without Au and Ag r²SCAN+rVV10's error is 32%, which would miss. The 31 on bare oxides and graphite were 18% off, which passes (rev-vdW-DF2 was 29% off, and misses). The 20 prefactors of desorption were 1.5 decades off, mostly too high, which only just passes, but is no better than guessing one value for all. The 16 free-energy barriers to a first reaction on metals were 26% off, mostly too low, which misses (rev-vdW-DF2 was 26% off, mostly too low, and misses). The 14 free-energy barriers to a layer's decomposition on metals were 51% off, mostly too high, which misses, and is no better than guessing one value for all (rev-vdW-DF2 was 50% off, and misses). The worst was four times too high, in a perfect layer that left its fragments no free site, and 3 more layers gave no value. The 10 chances that a precursor reacts at a collision were 4.2 decades off, too high in 8, which misses, and is no better than guessing one value for all (rev-vdW-DF2 was 4.0 decades off, too high in 8, and misses). About half of those references are our estimates from the dose that saturates a face, whereas the calculation is for its best site. The 12 chances that H₂ or CH₄ reacts at a collision with a metal were 1.6 decades off, too high in 12, which passes (rev-vdW-DF2 was 1.0 decades off, too high in 10, and passes). The 43 full layers' densities were 27% off, which misses. On metals the outcome was right for 42 of 43 molecules that react on heating, and 18 of 27 that leave whole, which misses. Another 5 of its slowest cases hadn't ended. No rate was checked for a precursor of Mo, Ru or Hf, on a native oxide, or for any precursor on a layer.", "In r²SCAN+rVV10, 39 bound states moved by 0.02 eV on average (1% of the binding), and by 0.2 eV at most. The tops of 34 fastest reactions moved by 0.11 eV (11% of the barrier): four were lower by 0.1 to 0.5 eV, and three were higher, the worst by 0.8 and 1.2 eV. Once a slower reaction's top fell by 0.5 eV, which made it the fastest. Both searches share their potentials and their rules for sites, so they can miss the same path.", "Outside the rates, energies are electronic ones, extrapolated to no smearing, with no zero-point, thermal or entropy terms and no spin–orbit coupling. They hold for this slab and coverage, and the slab's size wasn't varied for this case.", "The face is one ideal slab, without steps, defects or impurities other than any that its description names, and it carries one such molecule in each cell.", "These are calculated steps on ideal slabs, and no forecast of whether or where a film grows, even where the methods agree. A rule that we built on such steps called 22 of 50 published cases of selective deposition rightly (44%), where always saying “no selectivity” gets 25."], "binding": {"value": {"quantity": "adsorption energy, which is negative where it binds. With its sign turned it's the barrier to desorption, if none lies in the way of adsorption", "eV": {"r²SCAN+rVV10": -0.08, "HSE06-D3(BJ)": -0.07, "optB88-vdW": -0.09, "rev-vdW-DF2": -0.06}, "agreement": "The slab's 4 methods with dispersion agree on the sign, and span 0.03 eV, about a value near zero."}, "held_by": "no bond or hydrogen bond, going by distances", "shortest_distances_Å": {"its H to the face's H": 2.22}, "states": {"the surface alone": {"bonded_neighbours_Å": {"H96": "O82 0.96"}, "bader_charges_e": {"H96": 0.59}, "gap_eV": {"r²SCAN+rVV10": 0.75, "HSE06-D3(BJ)": 1.76}, "band_edges_from_the_vacuum_eV": {"r²SCAN+rVV10": {"highest_filled": -6.22, "lowest_empty": -5.46}, "HSE06-D3(BJ)": {"highest_filled": -6.91, "lowest_empty": -5.15}}, "dipole_e_Å": 0.13}, "the free molecule": {"bonded_neighbours_Å": {"H113": "H114 0.74", "H114": "H113 0.74"}, "bader_charges_e": {"H113": 0.0, "H114": 0.0}, "homo_lumo_gap_eV": {"r²SCAN+rVV10": 10.91, "HSE06-D3(BJ)": 11.49}}, "the bound molecule": {"bonded_neighbours_Å": {"H96": "O82 0.96", "H113": "H114 0.75", "H114": "H113 0.75"}, "bader_charges_e": {"H96": 0.59, "H113": -0.01, "H114": 0.01, "sum over the atoms from the gas": 0.0}, "gap_eV": {"r²SCAN+rVV10": 0.74, "HSE06-D3(BJ)": 1.75}, "dipole_e_Å": 0.12}}, "vibrations": {"method": "r²SCAN+rVV10, harmonic, with imaginary wavenumbers written as negative", "moving_atoms": "H2", "zero_point_energy_less_the_reactants_eV": 0.06, "wavenumbers_per_cm": [4364, 399, 225, 175, 149, 82]}, "positions_Å": "O82 14.15 10.78 16.71; H96 13.53 10.89 17.43; H113 12.67 11.83 19.38; H114 12.91 12.39 18.95"}, "reactions": [{"sort": "transfer of its hydrogen to the fragment's F", "equation": "MoOF₅* + H₂ → MoHOF₄* + HF", "reacting_bonds": {"where_the_path's_search_began": "at the grafted Mo, with the molecule's hydrogen going straight to the F", "bonds_to_form": ["H114–F108", "Mo106–H113"], "bonds_to_break": ["H113–H114"], "bonds_free_to_break_or_stay": ["Hf73–F108", "Mo106–F108"]}, "outcome": "Two saddles were found on the path. The product has a lower form, which a learned potential found and DFT relaxed, and the way to it wasn't calculated.", "values": [{"quantity": "barrier, from the bound molecule to the highest saddle", "eV": {"r²SCAN+rVV10": 1.37, "HSE06-D3(BJ)": 1.43, "optB88-vdW": 1.34, "rev-vdW-DF2": 1.33}, "agreement": "The slab's 4 methods with dispersion span 0.10 eV, or 7% of r²SCAN+rVV10's value."}, {"quantity": "energy of the highest saddle, from the reactants apart", "eV": {"r²SCAN+rVV10": 1.29, "HSE06-D3(BJ)": 1.36, "optB88-vdW": 1.26, "rev-vdW-DF2": 1.27}, "agreement": "The slab's 4 methods with dispersion agree on the sign, and span 0.10 eV, or 8% of r²SCAN+rVV10's value."}, {"quantity": "reaction energy with all the products on the surface, from the reactants apart", "eV": {"r²SCAN+rVV10": 0.82, "HSE06-D3(BJ)": 0.73, "optB88-vdW": 0.92, "rev-vdW-DF2": 0.89}, "agreement": "The slab's 4 methods with dispersion agree on the sign, and span 0.19 eV, or 23% of r²SCAN+rVV10's value."}, {"quantity": "reaction energy with the by-product in the gas, from the reactants apart", "eV": {"r²SCAN+rVV10": 1.54, "HSE06-D3(BJ)": 1.25, "optB88-vdW": 1.55, "rev-vdW-DF2": 1.47}, "agreement": "The slab's 4 methods with dispersion agree on the sign, and span 0.30 eV, or 19% of r²SCAN+rVV10's value."}, {"quantity": "the same, with the product in its settled form", "eV": {"r²SCAN+rVV10": 1.31, "HSE06-D3(BJ)": 1.03, "optB88-vdW": 1.39, "rev-vdW-DF2": 1.31}, "agreement": "The slab's 4 methods with dispersion agree on the sign, and span 0.36 eV, or 27% of r²SCAN+rVV10's value."}, {"quantity": "desorption energy of the by-product, which includes the surface's relaxation afterwards, with no barrier searched for", "eV": {"r²SCAN+rVV10": 0.72, "HSE06-D3(BJ)": 0.52, "optB88-vdW": 0.63, "rev-vdW-DF2": 0.59}, "agreement": "The slab's 4 methods with dispersion agree on the sign, and span 0.20 eV, or 28% of r²SCAN+rVV10's value."}], "states": [{"state": "the path's start", "is": "a minimum", "energy_eV": 0.35, "lengths_Å": {"H114–F108": 3.82, "Mo106–H113": 5.6, "H113–H114": 0.75, "Hf73–F108": 4.28, "Mo106–F108": 1.86}, "other_bonds_since_the_reactants": "Hf69–F109 and Hf71–F112 formed, and Hf62–F110 parted"}, {"state": "saddle 1", "is": "a saddle", "energy_eV": 1.15, "lengths_Å": {"H114–F108": 2.81, "Mo106–H113": 5.27, "H113–H114": 0.75, "Hf73–F108": 2.01, "Mo106–F108": 2.94}, "angles_deg": {"H113–H114–F108": 122, "Hf73–F108–H114": 102, "Mo106–F108–H114": 141, "H114–H113–Mo106": 113, "F108–Mo106–H113": 132}, "imaginary_wavenumber_per_cm": 81, "bonded_neighbours_Å": {"Hf73": "F108 2.01, F111 2.17, O59 2.07, O63 2.07, O76 2.07, O66 2.21, O67 2.34", "Mo106": "O77 1.65, F107 1.83, F110 1.83, F109 1.85, F112 1.94", "F108": "Hf73 2.01", "H113": "H114 0.75", "H114": "H113 0.75"}, "bader_charges_e": {"Hf73": 2.76, "Mo106": 2.97, "F108": -0.77, "H113": 0.0, "H114": 0.0}, "gap_eV": {"r²SCAN+rVV10": 0.02, "HSE06-D3(BJ)": 0.64}, "dipole_e_Å": 0.36, "other_bonds_since_the_reactants": "Hf69–F109 and Hf71–F112 formed, and Hf62–F110 parted"}, {"state": "intermediate 1", "is": "a minimum", "energy_eV": 0.11, "lengths_Å": {"H114–F108": 2.31, "Mo106–H113": 3.91, "H113–H114": 0.75, "Hf73–F108": 1.96, "Mo106–F108": 5.65}, "other_bonds_since_the_reactants": "Hf71–F112 and O80–Mo106 formed, and Hf62–F110 parted"}, {"state": "saddle 2", "is": "a saddle", "energy_eV": 1.29, "lengths_Å": {"H114–F108": 1.89, "Mo106–H113": 2.29, "H113–H114": 0.77, "Hf73–F108": 2.01, "Mo106–F108": 3.96}, "angles_deg": {"H113–H114–F108": 163, "Hf73–F108–H114": 153, "Mo106–F108–H114": 29, "H114–H113–Mo106": 95, "F108–Mo106–H113": 39}, "imaginary_wavenumber_per_cm": 43, "bonded_neighbours_Å": {"Hf73": "F108 2.01, F111 2.13, O63 2.06, O76 2.07, O59 2.08, O66 2.22, O67 2.43", "Mo106": "O77 1.66, F107 1.80, F109 1.85, F110 1.86, F112 1.95", "F108": "Hf73 2.01", "H113": "H114 0.77", "H114": "H113 0.77"}, "bader_charges_e": {"Hf73": 2.77, "Mo106": 2.96, "F108": -0.77, "H113": -0.13, "H114": 0.17}, "gap_eV": {"r²SCAN+rVV10": 0.02, "HSE06-D3(BJ)": 0.67}, "dipole_e_Å": 0.45, "other_bonds_since_the_reactants": "Hf71–F112 formed"}, {"state": "the path's end", "is": "a minimum", "energy_eV": 0.82, "lengths_Å": {"H114–F108": 0.98, "Mo106–H113": 1.79, "H113–H114": 1.33, "Hf73–F108": 2.32, "Mo106–F108": 3.49}, "bonded_neighbours_Å": {"Hf73": "O59 1.97, O63 2.05, O76 2.07, O66 2.20, O67 2.31, F111 2.11, F108 2.32", "Mo106": "O77 1.67, H113 1.79, F109 1.85, F107 1.85, F110 1.89, F112 2.06", "F108": "H114 0.98, Hf73 2.32", "H113": "Mo106 1.79", "H114": "F108 0.98"}, "bader_charges_e": {"Hf73": 2.73, "Mo106": 2.88, "F108": -0.75, "H113": -0.41, "H114": 0.68}, "gap_eV": {"r²SCAN+rVV10": 0.7, "HSE06-D3(BJ)": 1.75}, "dipole_e_Å": 0.26, "other_bonds_since_the_reactants": "Hf71–F112 formed"}, {"state": "the surface after the step", "is": "a minimum", "lengths_Å": {"Mo106–H113": 1.72}, "bonded_neighbours_Å": {"Hf73": "O59 1.94, O63 2.04, O76 2.07, O66 2.18, O67 2.28, F111 2.07", "Mo106": "O77 1.67, H113 1.72, F109 1.86, F107 1.87, F110 1.93, F112 2.09", "H113": "Mo106 1.72"}, "bader_charges_e": {"Hf73": 2.69, "Mo106": 2.81, "H113": -0.3}, "gap_eV": {"r²SCAN+rVV10": 1.14, "HSE06-D3(BJ)": 2.23}, "band_edges_from_the_vacuum_eV": {"r²SCAN+rVV10": {"highest_filled": -6.12, "lowest_empty": -4.98}, "HSE06-D3(BJ)": {"highest_filled": -6.81, "lowest_empty": -4.58}}, "dipole_e_Å": 0.2, "other_bonds_since_the_reactants": "Hf71–F112 formed"}, {"state": "the leaving gas", "is": "a molecule of HF", "lengths_Å": {"H114–F108": 0.92}, "bonded_neighbours_Å": {"F108": "H114 0.92", "H114": "F108 0.92"}, "bader_charges_e": {"F108": -0.72, "H114": 0.72}, "homo_lumo_gap_eV": {"r²SCAN+rVV10": 9.74, "HSE06-D3(BJ)": 10.74}}, {"state": "the settled product", "bonded_neighbours_Å": {"Hf73": "O59 2.00, O63 2.05, O76 2.06, O66 2.20, O67 2.32, O77 2.32, F111 2.11", "Mo106": "H113 1.65, O77 1.72, F107 1.86, F109 1.89, F112 1.92, F110 2.01", "H113": "Mo106 1.65"}, "bader_charges_e": {"Hf73": 2.73, "Mo106": 2.73, "H113": -0.1}, "gap_eV": {"r²SCAN+rVV10": 2.05, "HSE06-D3(BJ)": 3.13}, "dipole_e_Å": 0.14}], "positions_Å": {"saddle 2": "O59 7.00 -0.35 13.58; O63 8.85 1.75 14.25; O66 6.49 1.93 15.04; O67 8.22 -2.11 14.94; Hf73 7.93 0.26 15.33; O76 9.92 -0.31 15.34; O77 10.32 3.51 19.34; Mo106 9.51 4.69 18.50; F107 10.68 6.06 18.40; F108 8.30 1.20 17.07; F109 8.51 5.26 19.94; F110 9.80 3.87 16.86; F111 6.21 -0.23 16.49; F112 7.91 5.31 17.56; H113 7.85 3.14 18.79; H114 8.12 2.65 18.27", "the surface after the step": "O59 7.02 -0.36 13.49; O63 8.85 1.75 14.26; O66 6.55 1.89 15.08; O67 8.21 -2.08 14.90; Hf73 7.89 0.17 15.14; O76 9.90 -0.28 15.37; O77 9.32 2.67 18.98; Mo106 8.83 4.11 18.31; F107 10.17 5.36 18.66; F109 7.40 4.41 19.45; F110 9.80 3.86 16.66; F111 6.55 -0.09 16.69; F112 7.94 5.75 17.36; H113 7.73 3.36 17.22"}}, {"sort": "transfer of its hydrogen to the fragment's O", "equation": "MoOF₅* + H₂ → MoHF₅(OH)*", "reacting_bonds": {"where_the_path's_search_began": "at the grafted Mo, with the molecule's hydrogen going straight to the O", "bonds_to_form": ["H114–O77", "Mo106–H113"], "bonds_to_break": ["H113–H114"]}, "outcome": "One saddle was found on the path.", "values": [{"quantity": "barrier, from the bound molecule to the highest saddle", "eV": {"r²SCAN+rVV10": 1.98, "HSE06-D3(BJ)": 2.18, "optB88-vdW": 2.11, "rev-vdW-DF2": 2.03}, "agreement": "The slab's 4 methods with dispersion span 0.20 eV, or 10% of r²SCAN+rVV10's value."}, {"quantity": "energy of the highest saddle, from the reactants apart", "eV": {"r²SCAN+rVV10": 1.9, "HSE06-D3(BJ)": 2.12, "optB88-vdW": 2.02, "rev-vdW-DF2": 1.97}, "agreement": "The slab's 4 methods with dispersion agree on the sign, and span 0.22 eV, or 12% of r²SCAN+rVV10's value."}, {"quantity": "reaction energy with all the products on the surface, from the reactants apart", "eV": {"r²SCAN+rVV10": 0.92, "HSE06-D3(BJ)": 0.98, "optB88-vdW": 1.08, "rev-vdW-DF2": 1.07}, "agreement": "The slab's 4 methods with dispersion agree on the sign, and span 0.16 eV, or 17% of r²SCAN+rVV10's value."}], "states": [{"state": "the saddle", "is": "a saddle", "energy_eV": 1.9, "lengths_Å": {"H114–O77": 1.24, "Mo106–H113": 1.84, "H113–H114": 1.02}, "angles_deg": {"H113–H114–O77": 139, "H114–H113–Mo106": 76}, "imaginary_wavenumber_per_cm": 1461, "bonded_neighbours_Å": {"O77": "H114 1.24, Mo106 1.81", "Mo106": "O77 1.81, H113 1.84, H114 1.88, F107 1.85, F109 1.86, F112 1.91, F110 1.95, F108 2.01", "H113": "Mo106 1.84", "H114": "O77 1.24, Mo106 1.88"}, "bader_charges_e": {"O77": -0.89, "Mo106": 2.98, "H113": -0.23, "H114": 0.4, "sum over the atoms from the gas": 0.17}, "gap_eV": {"r²SCAN+rVV10": 0.91, "HSE06-D3(BJ)": 1.85}, "dipole_e_Å": 0.23}, {"state": "the path's end", "is": "a minimum", "energy_eV": 0.92, "lengths_Å": {"H114–O77": 0.97, "Mo106–H113": 1.65, "H113–H114": 2.11}, "bonded_neighbours_Å": {"O77": "H114 0.97, Mo106 1.92", "Mo106": "H113 1.65, F107 1.85, F109 1.86, F112 1.93, F110 1.93, F108 2.00, O77 1.92", "H113": "Mo106 1.65", "H114": "O77 0.97"}, "bader_charges_e": {"O77": -1.09, "Mo106": 2.9, "H113": -0.13, "H114": 0.61, "sum over the atoms from the gas": 0.48}, "gap_eV": {"r²SCAN+rVV10": 0.87, "HSE06-D3(BJ)": 1.89}, "dipole_e_Å": 0.21}]}], "rates": {"about": "Rates are by transition-state theory, from each named method's energies on r²SCAN+rVV10's structures, with a value for each temperature. The spread is the range of the methods' logarithms. rev-vdW-DF2 and optB88-vdW are close kin, so their agreement shows little. Gases are ideal, with their translation, rigid rotation, symmetry number and spin. Calculated vibrations are r²SCAN+rVV10's harmonic ones, of the whole molecule and of the surface's light atoms that it engages. A small imaginary one counts as real, and any under 50 cm⁻¹ is raised to that. Estimated vibrations come from a rule of ours, which turns a gas's rigid motions into soft vibrations and is fitted to calculated ones, so their prefactors are only typical ones. On 919 calculated states, most of them outside that fit, it misses the free energy's thermal part by 12% on average (about 13-fold in a rate at 280 °C), and by far more with bulky ligands, so it's shifted to match a like calculated state where there is one. Where H₂ meets a precursor's fragment, the estimate for a top or an added product is instead the median of the like calculated ones, which misses those by 7% on average. Every site is taken to cover 0.2 nm², to match the calculated one, to ignore its neighbours and to trap each molecule that strikes it while it's empty. Desorption follows from that by detailed balance. “At once” marks a constant over kT/h, about 10¹³ s⁻¹, where this theory fails and no spread is given. A reaction's rate is how fast an unreacted site is converted for good, if that were its only reaction. A product can fall back until its by-product leaves, or until a further step uses it up, which is assumed to take a second. Only the time that a site spends unreacted is counted, so a rate can exceed that step's. The rate includes the wait for a molecule, so it can't exceed the collisions, and methods that all reach that limit may still differ on the barrier. Tunnelling, other conformers and a weakly bound molecule's free gliding are left out, so the spread isn't the whole error. These are single steps on an ideal face, and not rates of growth.", "celsius": [150, 250, 350, 450], "log10_collisions_with_a_site_per_second": [5.3, 5.2, 5.2, 5.1], "the_whole_molecule": {"vibrations": "calculated", "entropy_of_adsorption_J_per_mol_K_at_250_C_and_1_bar": -75, "desorption": {"log10_rate_constant_per_second": {"r²SCAN+rVV10": ["at once", "at once", 13.1, 13.0], "rev-vdW-DF2": ["at once", "at once", "at once", 13.1], "optB88-vdW": ["at once", 13.0, 13.0, 12.9], "HSE06-D3(BJ)": ["at once", "at once", "at once", 13.1], "spread": [null, null, null, 0.2]}}, "log10_share_of_sites_taken_if_it_did_not_react": {"r²SCAN+rVV10": [-7.9, -7.9, -7.9, -7.9], "rev-vdW-DF2": [-8.1, -8.0, -8.0, -8.0], "optB88-vdW": [-7.7, -7.8, -7.8, -7.8], "HSE06-D3(BJ)": [-8.0, -8.0, -8.0, -7.9], "spread": [0.4, 0.2, 0.2, 0.2]}}, "reactions": [{"equation": "MoOF₅* + H₂ → MoHOF₄* + HF", "vibrations": "calculated", "over_its_transition_state_from_the_bound_molecule": {"log10_prefactor_per_second_at_250_C": 10.6, "arrhenius_activation_energy_eV_at_250_C": {"r²SCAN+rVV10": 1.39, "rev-vdW-DF2": 1.35, "optB88-vdW": 1.36, "HSE06-D3(BJ)": 1.45}, "log10_rate_constant_per_second": {"r²SCAN+rVV10": [-5.9, -2.8, -0.6, 0.9], "rev-vdW-DF2": [-5.4, -2.4, -0.3, 1.2], "optB88-vdW": [-5.6, -2.5, -0.4, 1.1], "HSE06-D3(BJ)": [-6.6, -3.3, -1.1, 0.5], "spread": [1.2, 0.9, 0.8, 0.7]}}, "log10_reverse_rate_constant_per_second": {"r²SCAN+rVV10": [7.5, 8.5, 9.2, 9.8], "rev-vdW-DF2": [8.6, 9.4, 10.4], "optB88-vdW": [9.1, 9.8, 10.3, 10.7], "HSE06-D3(BJ)": [5.6, 7.0, 8.0, 8.7]}, "desorption_of_its_by_product": {"log10_prefactor_per_second_at_250_C": 15.8, "arrhenius_activation_energy_eV_at_250_C": {"r²SCAN+rVV10": 0.67, "rev-vdW-DF2": 0.54, "optB88-vdW": 0.58, "HSE06-D3(BJ)": 0.47}, "log10_rate_constant_per_second": {"r²SCAN+rVV10": [7.9, 9.4, 10.4, 11.1], "rev-vdW-DF2": [9.4, 10.7, 11.5, 12.1], "optB88-vdW": [8.9, 10.2, 11.1, 11.7], "HSE06-D3(BJ)": [10.2, 11.3, 12.0, 12.5], "spread": [2.3, 1.9, 1.6, 1.4]}}, "log10_chance_that_a_colliding_molecule_reacts_before_it_leaves": {"r²SCAN+rVV10": [-19.2, -15.9, -13.7, -12.1], "rev-vdW-DF2": [-18.8, -15.7, -13.5, -11.9], "optB88-vdW": [-19.0, -15.7, -13.5, -11.9], "HSE06-D3(BJ)": [-19.9, -16.5, -14.2, -12.6], "spread": [1.1, 0.8, 0.7, 0.7]}, "log10_rate_per_site_per_second_if_it_were_the_only_reaction": {"r²SCAN+rVV10": [-13.9, -10.7, -8.5, -7.0], "rev-vdW-DF2": [-13.6, -10.4, -8.3, -6.8], "optB88-vdW": [-13.8, -10.4, -8.3, -6.7], "HSE06-D3(BJ)": [-14.6, -11.3, -9.1, -7.4], "spread": [1.0, 0.9, 0.8, 0.7]}}, {"equation": "MoOF₅* + H₂ → MoHF₅(OH)*", "note": "By r²SCAN+rVV10 at 150 °C its product mostly falls back, so its rate rests on the assumed further step, and would be higher if that is quicker.", "vibrations": "calculated and estimated", "over_its_transition_state_from_the_bound_molecule": {"log10_prefactor_per_second_at_250_C": 10.5, "log10_rate_constant_per_second": {"r²SCAN+rVV10": [-12.8, -8.3, -5.3, -3.1], "rev-vdW-DF2": [-13.4, -8.8, -5.7, -3.5], "optB88-vdW": [-14.3, -9.6, -6.4, -4.0], "HSE06-D3(BJ)": [-15.2, -10.3, -7.0, -4.5], "spread": [2.4, 2.0, 1.7, 1.4]}}, "log10_rate_per_site_per_second_if_it_were_the_only_reaction": {"r²SCAN+rVV10": [-23.3, -20.9, -19.2, -18.0], "rev-vdW-DF2": [-25.0, -22.3, -20.4, -19.0], "optB88-vdW": [-25.1, -22.4, -20.5, -19.1], "HSE06-D3(BJ)": [-24.0, -21.4, -19.7, -18.4], "spread": [1.8, 1.5, 1.3, 1.1]}}]}, "run_times": ["r²SCAN+rVV10 relaxation, with the learned potential PET-MAD choosing the steps, 10 runs (112 to 114 atoms): 73 to 225 s each on 16 vCPUs (AMD EPYC, Intel Xeon).", "r²SCAN+rVV10 single point, with a search for lower electronic states, 18 runs (112 to 114 atoms): 156 to 3,468 s each on 16 vCPUs (AMD EPYC, Intel Xeon).", "r²SCAN+rVV10 relaxation of a molecule in the DFT code, with the learned potential PET-MAD choosing the steps, 2 runs (2 atoms): 11 to 13 s each on 8 vCPUs (AMD EPYC).", "r²SCAN+rVV10 single point of a molecule in the DFT code, with a search for lower electronic states, 2 runs (2 atoms): 14 s each on 8 vCPUs (AMD EPYC).", "search for the step's paths with the learned potential PET-MAD and D3(BJ), 2 runs (114 atoms): 2,016 to 3,684 s each on 16 vCPUs (Intel Xeon).", "first guesses at the step's saddles with the learned potential PET-MAD and D3(BJ), 2 runs (114 atoms): 397 to 446 s each on 16 vCPUs (Intel Xeon).", "searches for saddles and their ends with a learned potential, and not DFT, 6 runs (114 atoms): 20 to 139 s each on one shared H100.", "turning groups about their bonds, with no energies, 2 runs: 1 to 2 s each on 4 vCPUs (AMD EPYC).", "checks of the proposed structures with the learned potential PET-MAD and D3(BJ), 2 runs (114 atoms): 269 to 378 s each on 8 vCPUs (Intel Xeon).", "r²SCAN+rVV10 search for saddles and their ends in the DFT code, with the learned potential PET-MAD choosing the steps, 2 runs (114 atoms): 618 to 11,378 s each on 32 vCPUs (AMD EPYC, Intel Xeon).", "r²SCAN+rVV10 search for saddles and their ends in the DFT code, with the learned potential PET-MAD choosing the steps, 2 runs (114 atoms): 895 to 1,550 s each on 16 vCPUs (AMD EPYC).", "anneals by molecular dynamics, and relaxations with a learned potential, and not DFT, 2 runs (112 to 114 atoms): 26 to 72 s each on one shared H100.", "rev-vdW-DF2 single point, with a search for lower electronic states, 3 runs (112 atoms): 72 to 184 s each on 16 vCPUs (AMD EPYC, Intel Xeon).", "optB88-vdW single point, with a search for lower electronic states, 3 runs (112 atoms): 70 to 192 s each on 16 vCPUs (AMD EPYC, Intel Xeon).", "HSE06-D3(BJ) single point, with a search for lower electronic states, 2 runs (112 atoms): 486 to 979 s each on 16 vCPUs (AMD EPYC, Intel Xeon).", "ωB97M-V single point, with a search for lower electronic states (112 atoms): 2,076 s on 16 vCPUs (AMD EPYC).", "rev-vdW-DF2 single point of a molecule in the DFT code, with a search for lower electronic states, 2 runs (2 atoms): 11 to 22 s each on 8 vCPUs (AMD EPYC, Intel Xeon).", "optB88-vdW single point of a molecule in the DFT code, with a search for lower electronic states, 2 runs (2 atoms): 9 to 23 s each on 8 vCPUs (AMD EPYC, Intel Xeon).", "HSE06-D3(BJ) single point of a molecule in the DFT code, with a search for lower electronic states, 2 runs (2 atoms): 13 to 23 s each on 8 vCPUs (AMD EPYC, Intel Xeon).", "rev-vdW-DF2 single points on 5 structures in the DFT code, with a search for lower electronic states (114 atoms): 558 s on 16 vCPUs (AMD EPYC).", "optB88-vdW single points on 5 structures in the DFT code, with a search for lower electronic states (114 atoms): 506 s on 16 vCPUs (AMD EPYC).", "HSE06-D3(BJ) single points on 5 structures in the DFT code, with a search for lower electronic states (114 atoms): 4,932 s on 16 vCPUs (Intel Xeon).", "HSE06-D3(BJ) single point, with a search for lower electronic states (112 atoms): 29 s on one H100.", "rev-vdW-DF2 single points on 3 structures in the DFT code, with a search for lower electronic states (114 atoms): 278 s on 16 vCPUs (AMD EPYC).", "optB88-vdW single points on 3 structures in the DFT code, with a search for lower electronic states (114 atoms): 248 s on 16 vCPUs (AMD EPYC).", "HSE06-D3(BJ) single points on 3 structures in the DFT code, with a search for lower electronic states (114 atoms): 81 s on one H100.", "r²SCAN+rVV10 force constants by finite differences in the DFT code, 6 runs (112 to 114 atoms): 161 to 792 s each on 16 vCPUs (AMD EPYC, Intel Xeon).", "r²SCAN+rVV10 force constants by finite differences in the DFT code, 2 runs (2 atoms): 23 to 203 s each on 8 vCPUs (AMD EPYC, Intel Xeon)."]}